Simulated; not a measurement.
{"formula": "KSO3Cl", "space_group": "Pnma", "property": "electric field gradients and quadrupole couplings", "method": {"name": "r²SCAN", "program": "dft", "known_error": "In our tests on 74 crystals, 83 quadrupole couplings of various elements lay typically 10% from the measured ones, and within 25% four times in five, though small ones can be far off."}, "notes": ["The gradients are for atoms at rest. Vzz is the tensor's principal value of largest size. A coupling is the size of eQVzz/h, for the isotope's tabulated quadrupole moment Q (Stone, IAEA, INDC(NDS)-0833, 2021). A site's number counts its element's sites in the structure's order.", "The remaining notes are on the crystal's structure and ground state.", "The gap in r²SCAN is typically 20 to 30% too narrow, by our tests."], "structure": {"cell": {"a": 8.935, "b": 6.131, "c": 7.896}, "sites": [["K", "4c", 0.1709, 0.25, 0.1212], ["S", "4c", 0.0361, 0.25, 0.699], ["Cl", "4c", 0.2238, 0.25, 0.5315], ["O", "4c", 0.4109, 0.25, 0.9151], ["O", "8d", 0.0593, 0.0514, 0.795]], "relaxed_in": "r²SCAN", "starting_structure": "a guess, made by putting other elements into another crystal's structure, and relaxing or resizing it with learned potentials"}, "values": {"sites": {"K": {"Vzz_1e21_V_per_m2": -1.28, "asymmetry": 0.75, "isotope": "39K", "quadrupole_coupling_size_MHz": 1.86, "highest_NQR_line_MHz": 1.02}, "S": {"Vzz_1e21_V_per_m2": 7.09, "asymmetry": 0.08, "isotope": "33S", "quadrupole_coupling_size_MHz": 11.9, "highest_NQR_line_MHz": 5.95}, "Cl": {"Vzz_1e21_V_per_m2": 28.9, "asymmetry": 0.02, "Vzz_axis": "towards a neighbouring S", "isotope": "35Cl", "quadrupole_coupling_size_MHz": 57.1, "highest_NQR_line_MHz": 28.6}, "O1": {"Vzz_1e21_V_per_m2": 12.6, "asymmetry": 0.39, "isotope": "17O", "quadrupole_coupling_size_MHz": 7.79, "highest_NQR_line_MHz": 2.27}, "O2": {"Vzz_1e21_V_per_m2": 12.9, "asymmetry": 0.35, "isotope": "17O", "quadrupole_coupling_size_MHz": 7.99, "highest_NQR_line_MHz": 2.34}}}, "ground_state": {"method": "r²SCAN", "program": "dft", "energy_above_hull_meV_per_atom": 0, "magnetic_order": "none"}, "notes_on_the_results": {"notes": ["Among the atoms of Cl, Vzz lies along 2 different directions.", "By Löwdin's projections, Cl's p orbital along the axis of Vzz holds 1.46 electrons, and the two across it 1.95 each on average. These counts move charge from anions to cations, so they compare only between sites with like neighbours, and to about 0.03 electron. In our tests such counts followed large changes of a gradient, but not always those of about 10%."]}, "run_times": {"this_property": ["r²SCAN single point with electric field gradients (24 atoms, 96 k-points): 9 s on 16 vCPUs (Intel Xeon).", "r²SCAN single point (24 atoms, 96 k-points): 13 s on 16 vCPUs (Intel Xeon).", "Together these used 5.9 vCPU-minutes."]}}